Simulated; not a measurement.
{"formula": "LaAlGe2", "space_group": "Cmcm", "property": "orbital make-up of the electronic states", "method": {"name": "r²SCAN, with Löwdin's projections of the states", "program": "our DFT code", "known_error": "In our tests on 61 crystals, our DFT code and VASP agreed within 0.05 eV on a centre and 1 point on a share nine times in ten, but another choice of orbitals often changes a share by 10 to 60% of itself, and typically moves a centre by 0.1 eV, or by 0.3 for an early metal's d and 0.7 for a metal's p."}, "notes": ["Our DFT code projects the states on free atoms' orbitals, made orthogonal by Löwdin's method, and our own script averages over energy, so counts and shares are approximate.", "A shell's centre is the mean energy of the middle 80% of its filled states, over all its element's atoms, and its marks are the means around their 10% and 90% points. Its count includes its share of the bonds, so a formally empty shell has one too.", "Energies are from the Fermi level, and states are counted down to −12 eV, or −17 for La 5d, Al 3p, Ge 4s and Ge 4p. A shell may have gaps between its marks, so its centre is a mean and needn't be a level. Weight in a distant band can pull a mark far out, and the centre too.", "Densities of states are of both spins, and are converged to about 5%, except beside narrow peaks and in dips. Those at the Fermi level are averaged over about 0.1 eV, so beside a steep edge they take in its tail.", "The rest of the states lies in shells that aren't named, such as most elements' outer s, or in no orbital, as between the atoms. Most metals' empty p shells aren't projected on, so their neighbours' counts and shares take in part of that weight.", "The d shell of La is wide enough to take in part of the neighbours' states, so its weight in the filled states and at the Fermi level can be too high.", "The f shell of La is empty in the free atom, so its count is mixed in from other states, and its weight in the filled states and at the Fermi level depends much on the projection."], "caution": "The crystal's structure or ground state is in some doubt; see the notes after the results.", "structure": {"cell": {"a": 4.579, "b": 16.392, "c": 4.799}, "sites": [["La", "4c", 0, 0.1042, 0.25], ["Al", "4c", 0, 0.3172, 0.25], ["Ge", "4c", 0, 0.4691, 0.25], ["Ge", "4c", 0, 0.7461, 0.25]], "relaxed_in": "r²SCAN", "starting_structure": "a calculated one from the Alexandria database"}, "values": {"filled_shells": {"La 5d": {"electrons_per_atom": 2.0, "centre_eV": -2.84, "lower_mark_eV": -8.5, "upper_mark_eV": -0.6}, "La 4f": {"electrons_per_atom": 0.2, "centre_eV": -1.54, "lower_mark_eV": -5.1, "upper_mark_eV": -0.2}, "Al 3p": {"electrons_per_atom": 2.0, "centre_eV": -4.65, "lower_mark_eV": -10.1, "upper_mark_eV": -1.1}, "Ge 4s": {"electrons_per_atom": 1.4, "centre_eV": -8.66, "lower_mark_eV": -10.9, "upper_mark_eV": -2.8}, "Ge 4p": {"electrons_per_atom": 2.8, "centre_eV": -3.2, "lower_mark_eV": -7.0, "upper_mark_eV": -1.0}}, "states_at_the_fermi_level_per_eV_per_atom": 0.36, "mean_states_per_eV_per_atom_in_ranges_from_the_fermi_level": {"−1.5 to 0 eV": 0.35, "−0.3 to 0 eV": 0.33, "0 to 0.3 eV": 0.43, "0 to 1.5 eV": 0.74}, "shares_at_the_fermi_level_percent": {"Ge 4p": 34, "La 5d": 30, "Al 3p": 12, "La 4f": 9, "Ge 4s": 8, "the rest": 8}, "states_at_the_fermi_level_per_eV_per_atom_of_its_element": {"La 5d": 0.42, "La 4f": 0.13, "Al 3p": 0.17, "Ge 4s": 0.054, "Ge 4p": 0.24}}, "ground_state": {"method": "r²SCAN", "program": "our DFT code", "energy_above_hull_meV_per_atom": 71, "magnetic_order": "none"}, "notes_on_the_results": {"notes": ["Within 1.5 eV of the Fermi level the density of states, per eV and atom and averaged over about 0.1 eV, is highest (1.95) at the upper end of that range. Within 1.5 eV of the Fermi level it is lowest (0.26) at −0.35 eV.", "The remaining notes are on the crystal's structure and ground state.", "Another structure of this formula, one built by analogy with a form of LaAlSi₂, in space group P-3m1, lies 66 meV per atom below the crystal."]}, "run_times": {"this_property": ["Our DFT code, r²SCAN single point with density of states (8 atoms, 8×8×8 k-mesh, 3,150-point k-mesh for the density of states): 43 s on 16 vCPUs (Intel Xeon)."]}}